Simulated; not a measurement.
{"formula": "RhSn2", "space_group": "I4/mcm", "property": "surface energy and work function", "of": {"face": "(1 1 0)", "terminations": ["Sn, with 2 Rh at 0.80 Å beneath it as cut", "2 Sn, with Sn at 1.48 Å beneath it as cut"]}, "method": {"name": "r²SCAN on a slab", "program": "dft", "known_error": "In our r²SCAN tests, work functions were 0.2 eV too low on average and up to 0.7 (37 faces of 16 crystals), and five elements' mean surface energies within 21% of measurement; compounds' are untested."}, "notes": ["The surface stress is rough: in our test on one face of a metal, it went from 0.8 to 1.9 N/m with the mesh and the thickness.", "The cut breaks 34.6 Sn–Sn (2.95 to 3.54 Å) and 15.4 Rh–Sn (2.80 Å) bonds per nm², for the two new faces together.", "The slab's two sides differ, so its energy and stress are their means, and any pair of numbers is in the order of the terminations.", "The slab is bare and stoichiometric. A learned potential (PET-OMat) chose its cut and starting positions, from which r²SCAN relaxed it, with its middle held. A reconstruction may have been missed, and no other thickness was tried.", "The values leave out spin–orbit coupling.", "The remaining notes are on the crystal's structure and ground state.", "A real form can lie above another if it is made at high pressure or temperature. DFT can also misrank two forms, as r²SCAN puts rutile above anatase, and hcp Co above bcc."], "structure": {"cell": {"a": 6.435, "c": 5.71}, "sites": [["Rh", "4a", 0, 0, 0.25], ["Sn", "8h", 0.1623, 0.6623, 0]], "relaxed_in": "r²SCAN", "starting_structure": "a measured one from the Crystallography Open Database", "slab": {"atoms": 18, "thickness_A": 13.7, "surface_cell": {"a": 5.37, "b": 5.37, "gamma": 115.8}}}, "values": {"mean_surface_energy_J_per_m2": 0.87, "work_function_eV": [4.48, 4.49], "mean_tensile_surface_stress_averaged_over_directions_N_per_m": 1.5, "outer_atoms_move_out_from_slab_middle_A": [{"Sn": -0.08}, {"Sn": 0.04}]}, "ground_state": {"method": "r²SCAN", "program": "dft", "energy_above_hull_meV_per_atom": 51, "magnetic_order": "none"}, "notes_on_the_results": {"notes": ["Another cut of this face gives 0.82 J/m².", "The remaining notes are on the crystal's structure and ground state.", "The crystal lies 51 meV per atom above another structure of this formula, one built by analogy with a form of IrSn₂, in space group Fm-3m."]}, "run_times": {"this_property": ["The learned potential PET-OMat, first guess at the structure, which DFT may not use (6 atoms): 9 s on 4 vCPUs (AMD EPYC).", "The learned potential PET-OMat, screening and relaxations of candidate slabs, 3 runs (at most 112 atoms): from 32 s (1 face) to 2.5 min (13 faces) on 16 vCPUs (AMD EPYC), summing to 3.9 min.", "r²SCAN relaxation in a fixed cell, 4 runs (cell with vacuum): from 22 s (18 atoms, 49 k-points, 5 steps) to 66 s (36 atoms, 28 k-points, 6 steps) on 16 vCPUs (AMD EPYC), summing to 2.8 min.", "r²SCAN single point, 5 runs: from 25 s (18 atoms, 121 k-points, cell with vacuum) to 68 s (36 atoms, 66 k-points, cell with vacuum) on 16 vCPUs (AMD EPYC), summing to 4.0 min.", "r²SCAN single point, 3 runs (6 atoms): from 35 s (1,815 k-points) to 65 s (1,890 k-points) on 4 vCPUs (AMD EPYC), summing to 2.3 min.", "Together these used 3.0 vCPU-hours.", "These runs were for 4 cuts of its faces together."]}}